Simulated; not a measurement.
{"formula": "NiRu3P4", "space_group": "Pm", "property": "Mössbauer parameters", "of": {"nucleus": "99Ru"}, "method": {"name": "r²SCAN", "program": "dft", "known_error": "In our tests its isomer shifts missed 11 measured ones by 0.06 mm/s on average, of a range of 1.9."}, "notes": ["The parameters are for atoms at rest. Velocities are for the γ ray of 89.4 keV. The coupling is eQVzz, for the excited level's tabulated quadrupole moment Q of +231 mb (Stone, IAEA, INDC(NDS)-0833, 2021). A site's number counts its element's sites in the structure's order.", "The isomer shift is against Ru metal, from the density at the nucleus by a straight line that is fitted to the measured shifts of 11 sites. Four of those are complex ions, which we calculated in salts of our own choice. We haven't compared this nucleus's calculated couplings with measured ones."], "structure": {"cell": {"a": 5.313, "b": 3.404, "c": 5.878, "beta": 90.47}, "sites": [["Ni", "1a", 0, 0, 0], ["Ru", "1a", 0.4992, 0, 0.9211], ["Ru", "1b", 0.4846, 0.5, 0.5158], ["Ru", "1b", 0.9851, 0.5, 0.4068], ["P", "1a", 0.2985, 0, 0.2887], ["P", "1a", 0.7941, 0, 0.627], ["P", "1b", 0.1796, 0.5, 0.7933], ["P", "1b", 0.673, 0.5, 0.1354]], "relaxed_in": "r²SCAN", "starting_structure": "a guess, made by putting other elements into another crystal's structure, and relaxing or resizing it with learned potentials"}, "values": {"sites": {"Ru1": {"isomer_shift_mm_per_s": -0.4, "quadrupole_coupling_mm_per_s": -0.55, "Vzz_1e21_V_per_m2": -7.1, "asymmetry": 0.52, "Vzz_axis": "at 54° to its shortest bond (to P)"}, "Ru2": {"isomer_shift_mm_per_s": -0.42, "quadrupole_coupling_mm_per_s": -0.26, "Vzz_1e21_V_per_m2": -3.34, "asymmetry": 0.79, "Vzz_axis": "at 64° to its shortest bond (to P)"}, "Ru3": {"isomer_shift_mm_per_s": -0.43, "quadrupole_coupling_mm_per_s": 0.23, "Vzz_1e21_V_per_m2": 3.01, "asymmetry": 0.64, "Vzz_axis": "along b"}}, "mean_isomer_shift_mm_per_s": -0.42}, "ground_state": {"method": "r²SCAN", "program": "dft", "energy_above_hull_meV_per_atom": 50, "magnetic_order": "none"}, "notes_on_the_results": {"notes": ["By Löwdin's projections, Ru1's d orbitals hold 7.49 electrons, and dxy + dx²−y² − (dxz + dyz)/2 − dz² is −0.04, with z along the axis of Vzz; Ru2's d orbitals hold 7.46 electrons, and dxy + dx²−y² − (dxz + dyz)/2 − dz² is −0.04, with z along the axis of Vzz; Ru3's d orbitals hold 7.46 electrons, and dxy + dx²−y² − (dxz + dyz)/2 − dz² is −0.14, with z along the axis of Vzz. These counts move charge from anions to cations, so they compare only between sites with like neighbours, and to about 0.03 electron. A positive imbalance makes Vzz more positive, but uneven p orbitals, which aren't counted, often outweigh it."]}, "run_times": {"this_property": ["r²SCAN single point with electric field gradients, 2 runs (8 atoms): 35 s (1,680 k-points) and 56 s (3,584 k-points) on 16 vCPUs (AMD EPYC).", "r²SCAN single point (8 atoms, 840 k-points): 21 s on 16 vCPUs (AMD EPYC).", "Together these used 30 vCPU-minutes."]}}